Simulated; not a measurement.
{"formula": "BaIrO3", "space_group": "Pm-3m", "property": "sound speeds, the Debye temperature, and rough estimates of the thermal conductivity", "method": {"name": "Christoffel's equation for sound, starting from the crystal as relaxed in AM05", "program": "VASP 6.6.1", "run_in": "AM05", "by_quantity": ["Debye temperature, longitudinal speed of sound, transverse speed of sound: AM05, from the elastic constants"], "in_general": "The elastic constants, from strained cells in the ground state's own method, give the speeds and the Debye temperature. Cahill's model gives the conductivity of a glass, and Slack's formula a rough one for the crystal, with no scattering calculated and the anharmonicity guessed from Poisson's ratio. In our test on 51 measured crystals, with r²SCAN's elastic constants, Slack's was typically off by a factor of 2.6, either way. The ground state's own program gives the stresses. Our own scripts fit the elastic constants to them, and apply the published formulas."}, "structure": {"cell": {"a": 4.005}, "sites": [["Ba", "1a", 0, 0, 0], ["Ir", "1b", 0.5, 0.5, 0.5], ["O", "3c", 0, 0.5, 0.5]], "relaxed_in": "AM05", "starting_structure": "a calculated one from the Materials Project"}, "values": {"longitudinal_sound_speed_of_a_polycrystal_in_km/s": 5.28, "shear_sound_speed_of_a_polycrystal_in_km/s": 2.68, "Debye_mean_of_the_sound_speeds_in_km/s": 3.0, "highest_sound_speed_in_any_direction_in_km/s": 5.35, "lowest_sound_speed_in_any_direction_in_km/s": 2.53, "acoustic_impedance_of_a_polycrystal_in_MRayl": 51.6, "Debye_temperature_from_the_elastic_constants_in_K": 381, "least_lattice_thermal_conductivity_at_300_K_by_Cahill's_model_in_W/(m_K)": 0.96, "lattice_thermal_conductivity_at_300_K_by_Slack's_formula_in_W/(m_K)": null}, "notes_on_the_results": {"notes": ["Sound, from the elastic constants by VASP's AM05: in a polycrystal 5.28 km/s lengthwise and 2.68 in shear, from a bulk modulus of 179 GPa, a shear modulus of 70.0 GPa and a density of 9.76 g/cm³. Its acoustic impedance is 51.6 MRayl.", "The three waves' speeds in km/s are 5.18, 2.78 and 2.78 along a. Over all directions they range from 2.53 to 5.35.", "Debye temperature: 381 K, from a mean speed of 3.00 km/s, which is over the single crystal's directions and weights the slowest waves most.", "Cahill's model gives 0.96 W/(m K) at 300 K for the conductivity that its lattice would have as a glass, which is roughly the least that it could have.", "In AM05 it is a metal, whose electrons carry and scatter heat, so Slack's estimate is left out."]}, "run_times": {"this_calculation": ["The learned potential PET-OMat, finite-difference Hessian to precondition DFT's relaxation, 2 runs (5 atoms): 1 s each on 4 vCPUs (AMD EPYC).", "VASP, AM05 relaxation in a fixed cell for the elastic constants, 2 runs (5 atoms, 17×17×17 k-mesh, 1 step): 4.7 to 5.0 min each on 16 vCPUs (AMD EPYC).", "Together these used 2.6 vCPU-hours."]}}